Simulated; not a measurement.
{"formula": "K2Pa2S5", "space_group": "Cmce", "property": "refractive index and optical absorption", "method": {"name": "r²SCAN+rVV10 by independent particles, moved to HSE06's gap, without excitons, local fields, phonons or spin–orbit coupling", "program": "dft", "known_error": "We have no test on magnets, and in our tests on 54 other crystals with direct gaps over 1.2 eV, it missed the refractive index measured below the gap by 3% on average."}, "notes": ["Spin–orbit coupling, which is left out, splits a partly filled f shell, and may change the gap and this spectrum markedly.", "The onsets share the error of HSE06's gap. We have no test on such magnets, and in our tests on four magnetic dioxides of actinides HSE06 missed the measured gap by 0.3 eV on average.", "Coordinates of k are in the reciprocal axes of the conventional cell.", "The remaining notes are on the crystal's structure and ground state.", "Few compounds of Pa have been made, so a missing competing phase is likelier than usual.", "A partly filled 5f shell has several states in r²SCAN, and a calculation can end in one that is up to 0.1 eV per atom above the lowest, with another gap and another ranking of the magnetic orders.", "r²SCAN puts the filled 5f levels of protactinium too high and the empty ones too low, so the real gap may be much wider than r²SCAN's.", "The ground state's two gaps alone don't show whether spin–orbit coupling has inverted the bands.", "r²SCAN+rVV10 can choose the wrong magnetic order, or give one to a crystal that really has none."], "caution": "Some of these results are doubtful; see the notes after them.", "structure": {"cell": {"a": 15.268, "b": 7.602, "c": 7.606}, "sites": [["K", "8d", 0.2069, 0, 0], ["Pa", "8f", 0, 0.1594, 0.3405], ["S", "4a", 0, 0, 0], ["S", "16g", 0.114, 0.1468, 0.6465]], "relaxed_in": "r²SCAN+rVV10", "starting_structure": "a calculated one from the Alexandria database"}, "values": {"refractive_index_at_long_wavelengths": 3.35, "electronic_permittivity": 11.2, "refractive_index_at_589_nm": 2.27, "refractive_index_at_589_nm_by_polarisation": {"along a": 2.48, "along b": 2.16, "along c": 2.16}, "birefringence_at_long_wavelengths": 1.402, "birefringence_at_589_nm": 0.32, "abbe_number": null, "onset_of_direct_absorption_at_1_per_μm_eV": 0.77, "onset_above_band_gap_eV": 0.03, "onset_of_direct_absorption_at_10_per_μm_eV": 0.8, "direct_absorption_at_589_nm_per_μm": 5.2, "efficiency_of_an_ideal_solar_cell_0.5_μm_thick_by_direct_absorption_percent": 23.9}, "ground_state": {"method": "r²SCAN+rVV10", "program": "dft", "energy_above_hull_meV_per_atom": 0, "magnetic_order": "ferromagnetic", "kind_of_order_is_decided_in_this_method": false}, "notes_on_the_results": {"notes": ["Every transition is moved up by 0.52 eV, which makes the least direct gap 0.77 eV, as in HSE06. The band gap in HSE06 is 0.74 eV, and without phonons nothing is absorbed between the two.", "The transition across r²SCAN+rVV10's least direct gap, at the zone-boundary point k = (1, 0, 0), is weak: its Kane energy 2|p|²/m is 0.04 eV, as a mean over polarisations (0.00 along a, 0.05 along b and 0.05 along c). That is summed over the 2 transitions within about 0.03 eV of the lowest. The first transition at that point whose mean Kane energy is 1 eV or more lies 2.50 eV higher. But absorption is strong just above that gap, so the transition across the least direct gap doesn't describe the edge.", "The polarisations' onsets lie close together: their spread, from where one reaches 1 per μm to where all do, is 0.03 eV.", "Up to 8 eV, the mean ε₂, smoothed by 0.1 eV, has peaks of 16 at 0.9 eV, 6.1 at 1.4 eV, 5.1 at 4.3 eV and 7.3 at 6.6 eV.", "Light of 589 nm lies above the direct gap, so the index there is the real part of a complex one, which we haven't tested and which can change fast with the wavelength. The mean index rises by 0.3225 from 656 to 486 nm, for an Abbe number of 3.9, which doesn't count, since the crystal absorbs at or near those wavelengths.", "Sunlight (AM1.5G) offers 58.1 mA/cm² above the band gap of 0.74 eV, of which a film 500 nm thick on a mirror, with no reflection at its front, absorbs 56.1. With only the radiative loss of a perfect absorber with that gap, a film's efficiency would be 23.9%. That is as uncertain as the absorption near the edge.", "The shift exceeds the gap that it corrects, so the strength of the absorption near the edge is uncertain. Where that absorption is strong, the index is uncertain too, even at long wavelengths. In a magnet one shift for all transitions is crude, and those within an ion's own shell, which colour many such crystals, are missing. With Pa, spin–orbit coupling could lower the edge by anything from almost nothing to about 1.2 eV, and no value from this spectrum is corrected for that. If p, d or f levels of Pa form a band edge, spin–orbit coupling mixes them, which can brighten a weak or forbidden transition, though not one that parity forbids. r²SCAN+rVV10 misplaces the f levels of Pa, so the transitions from or to them are unreliable.", "The remaining notes are on the crystal's structure and ground state.", "The ground state's moments on protactinium are the spins alone, without the orbital moments that spin–orbit coupling brings. The real moments on protactinium, and their order, may be quite different, or they may vanish.", "The magnetic order is undecided, since the lowest states are too close to rank with confidence."]}, "run_times": {"this_property": ["HSE06 single point with band energies, 2 runs (18 atoms, 3×3×3 k-mesh, spin-polarised): 22 min (bands at 7 k-points) and 23 min (bands at 5 k-points) on 16 vCPUs (AMD EPYC).", "HSE06 single point with band energies (18 atoms, 3×3×3 k-mesh, bands at 7 k-points, spin-polarised): 4.8 min on 32 vCPUs (Intel Xeon).", "PBEsol+U single point, 3 runs (18 atoms, 6 k-points, spin-polarised): 38 s to 3.3 min each on 4 vCPUs (Intel Xeon), summing to 4.9 min.", "PBEsol+U search for the lowest filling of the orbitals (18 atoms, 6 k-points, spin-polarised, light settings): 2.7 min on 4 vCPUs (Intel Xeon).", "r²SCAN+rVV10 single point with independent-particle optics, 2 runs (18 atoms, 144 k-points, spin-polarised): 49 s (1 k-point for the optics, 71 empty bands) and 28 min (129 empty bands, k·p interpolation between the k-points) on 16 vCPUs (AMD EPYC).", "Together these used 23 vCPU-hours."]}}